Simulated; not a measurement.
{"formula": "CuZn2GaSe4", "space_group": "I-42m", "property": "point defect", "of": {"defect": "interstitial H"}, "method": {"name": "HSE06 supercell at one k-point, with the atoms held where r²SCAN left them after a search in PBEsol, and corrected for its size", "program": "VASP 6.6.1, with our DFT code for the band gap and the permittivities, and pydefect 0.10.1 for the correction", "known_error": "Hydrogen's levels were 0.09 eV from measured ones on average in eight semiconductors."}, "notes": ["Charges from +1 to −1 were calculated, in a supercell of 48 atoms whose images lie 10.5 Å apart. There, at one mean-value k-point, away from Γ, VASP relaxed eleven defect structures with PBEsol, and then, with r²SCAN, the best at each charge that the defect held. A relaxation stops, often at its first step in the second functional, once it is predicted to gain under 4 meV more in the first or 8 meV in the second, and that gain is counted. One that runs out of steps may have up to 50 meV left. The size correction (after Kumagai and Oba) uses a static permittivity of 10.3 to 10.5 by axis.", "Only its likeliest places were calculated, so a lower one may have been missed. Only the nearest neighbours are listed, so longer bonds may be left out.", "The remaining notes are on the crystal's structure and ground state.", "r²SCAN puts Cu's and Ag's filled d levels too high, so such a compound's gap is typically 0.6 to 1.1 eV too narrow, and can close."], "values": {"host_band_gap_eV": 1.8, "stable_charges": [1, -1], "transition_levels": [{"charges": "+1/-1", "above_valence_band_eV": 1.31, "below_conduction_band_eV": 0.49}]}, "structure": {"cell": {"a": 5.641, "c": 11.197}, "sites": [["Cu", "2a", 0, 0, 0], ["Zn", "4d", 0, 0.5, 0.25], ["Ga", "2b", 0, 0, 0.5], ["Se", "8i", 0.2492, 0.2492, 0.1226]], "relaxed_in": "r²SCAN", "starting_structure": "a calculated one from the Materials Project"}, "ground_state": {"method": "r²SCAN", "program": "our DFT code", "energy_above_hull_meV_per_atom": 4, "magnetic_order": "none"}, "notes_on_the_results": {"notes": ["VASP then ran HSE06 on three of the defect's structures and on the perfect cell, with the atoms held. Those are the states that were stable in r²SCAN or might become so, and the hybrid hasn't tested any other charge. The valence-band top is the perfect cell's highest level, moved by r²SCAN's step from its k-point to the true top, and the gap of 1.8 eV is HSE06's by our DFT code.", "As the Fermi level rises through the gap, the defect's charge goes from +1 to −1. (+1/−1) lies 1.31 eV above the valence-band top and 0.49 eV below the conduction-band bottom. It takes more than one electron at once (negative U), and there the charge 0 lies 0.23 eV higher.", "Counting from the valence-band top, the study from r²SCAN's energies, in the same gap, has (+1/−1) at 1.24 eV.", "At a charge of +1, it has 1 Se at 1.54 Å and 1 Cu at 1.78 Å. At a charge of −1, it has 1 Ga at 1.62 Å, and one Ga atom has moved 0.7 Å towards it."]}, "run_times": {"this_property": ["Our DFT code, r²SCAN single point (8 atoms, 75 k-points): 8 s on 4 vCPUs (Intel Xeon 6975P-C).", "Our DFT code, HSE06 single point (8 atoms, 75 k-points): 33 s on 16 vCPUs (AMD EPYC).", "Our DFT code, r²SCAN single point with band energies (8 atoms, 5×5×5 k-mesh, bands at 4 k-points): 11 s on 4 vCPUs (AMD EPYC).", "Our DFT code, r²SCAN DFPT Γ-point phonons, permittivity and Born charges with their ground state (8 atoms, 147 k-points, 8×8×8 k-mesh for the density and further k-points of its own for the field's response): 67 s on 16 vCPUs (AMD EPYC).", "pydefect, finite-size charge corrections, 19 runs: 2 to 3 s each on 4 vCPUs (AMD EPYC), summing to 42 s.", "Its runs, timed or not, include those on the perfect crystal, and the semilocal search for the defect's structures."]}}